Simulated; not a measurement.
{"formula": "Eu3InO", "space_group": "Pm-3m", "property": "relaxed structure and formation energy", "method": {"name": "r²SCAN+rVV10", "program": "dft", "known_error": "On compounds with a large volume per atom in our tests, it missed measured formation enthalpies by 0.06 eV per atom and volumes by 1.7% on average. Its competing phases and elements may have used one too. Put on one zero, their energies agreed within 0.13 meV per atom in nine of ten, but about one magnetic run in fifty ended in another state."}, "notes": ["A learned potential took the relaxation's first steps, and DFT finished it. No distortion of lower symmetry was looked for, except any that an order of spins or orbitals brings, so the crystal may be unstable against one.", "The hull is built from a list of measured and predicted phases of these elements, in the same method. Most of those were relaxed by a learned potential and then loosely by DFT, which in a few left the potential's cell as it was.", "The states at the Fermi level are averaged over about 0.1 eV.", "Our list of phases has no other structure of this formula, so none was compared.", "r²SCAN puts Eu's filled 4f levels too high, which narrows the gap of a compound of divalent Eu or closes it, and its volume can be 5% too small. It also binds trivalent Eu too weakly, by about 0.6 eV for each Eu atom beyond its usual error, in our test against measurement."], "caution": "Some of these results are doubtful; see the notes after them.", "structure": {"cell": {"a": 4.996}, "sites": [["Eu", "3c", 0, 0.5, 0.5], ["In", "1a", 0, 0, 0], ["O", "1b", 0.5, 0.5, 0.5]], "relaxed_in": "r²SCAN+rVV10", "before_relaxation": {"source": "a calculated one from the Materials Project", "space_group": "Pm-3m", "cell": {"a": 5.053}, "sites": [["Eu", "3c", 0, 0.5, 0.5], ["In", "1a", 0, 0, 0], ["O", "1b", 0.5, 0.5, 0.5]]}}, "values": {"formation_energy_eV_per_atom": -1.566, "energy_above_hull_meV_per_atom": 0, "cohesive_energy_eV_per_atom": 4.1, "band_gap_eV": 0.0, "states_at_fermi_level_per_eV_per_atom": 1.8, "unenhanced_sommerfeld_coefficient_mJ_per_K2_per_mol_of_atoms": 4.23, "density_g_per_cm3": 7.81, "volume_Å3_per_atom": 24.94, "magnetic_order": "ferromagnetic", "kind_of_order_is_decided_in_this_method": false, "net_moment_μB_per_formula_unit": 21.36, "dimensions_of_bonding": 3, "is_polar": false, "nearest_neighbours_Å": {"Eu–O": 2.5, "Eu–In": 3.53}, "neighbours": {"Eu": "2 O at 2.50 Å (180° apart), 8 Eu at 3.53 Å and 4 In at 3.53 Å", "In": "12 Eu at 3.53 Å [cuboctahedron]", "O": "6 Eu at 2.50 Å [OEu₆ octahedron]"}, "lowest_mixture_of_other_formulas": [{"formula": "Eu8In3", "space_group": "P-1", "share_of_atoms": 0.367, "formation_energy_eV_per_atom": -0.406, "structure_is_from": "the Materials Project"}, {"formula": "Eu11In6O3", "space_group": "I4/mcm", "share_of_atoms": 0.333, "formation_energy_eV_per_atom": -1.331, "structure_is_by_analogy": true}, {"formula": "EuO", "space_group": "Fm-3m", "share_of_atoms": 0.3, "formation_energy_eV_per_atom": -3.118, "structure_is_from": "the Materials Project"}], "energy_above_that_mixture_meV_per_atom": -38}, "notes_on_the_results": {"notes": ["The formation energy is relative to distorted bcc Eu (antiferromagnetic in r²SCAN+rVV10), fcc In and O₂ molecules.", "The relaxed crystal is itself among the listed phases, one from the Materials Project, and the Materials Project or the COD lists a sample in its space group.", "The magnetic order is undecided, since the lowest states are too close to rank with confidence.", "r²SCAN+rVV10 can choose the wrong magnetic order in a metal."]}, "run_times": {"relaxation_and_ground_state": ["r²SCAN+rVV10 single point, 6 runs (5 atoms, spin-polarised): from 7 s (5×5×5 k-mesh) to 21 s (686 k-points) on 4 vCPUs (AMD EPYC), summing to 78 s.", "r²SCAN+rVV10 single point, 5 runs (10 atoms, spin-polarised): from 9 s (6×6×6 k-mesh, light settings) to 22 s (432 k-points) on 16 vCPUs (AMD EPYC), summing to 61 s.", "r²SCAN+rVV10 relaxation, 2 runs (spin-polarised): 7 s (5 atoms, 500 k-points, 2 steps) and 19 s (10 atoms, 144 k-points, 5 steps) on 16 vCPUs (AMD EPYC).", "r²SCAN+rVV10 single point with band energies (5 atoms, 864 k-points, bands at 100 k-points, spin-polarised): 15 s on 16 vCPUs (AMD EPYC).", "Together these used 32 vCPU-minutes."]}}